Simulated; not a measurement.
{"formula": "Ta5Ga2Ge", "space_group": "I4/mcm", "property": "electric field gradients and quadrupole couplings", "method": {"name": "r²SCAN", "program": "dft", "known_error": "In our tests on 74 crystals, 83 quadrupole couplings of various elements lay typically 10% from the measured ones, and within 25% four times in five, though small ones can be far off."}, "notes": ["The gradients are for atoms at rest. Vzz is the tensor's principal value of largest size. A coupling is the size of eQVzz/h, for the isotope's tabulated quadrupole moment Q (Stone, IAEA, INDC(NDS)-0833, 2021). A site's number counts its element's sites in the structure's order.", "Spin–orbit coupling is left out, which can move the gradients at and beside Ta. In our tests it moved some heavy elements' by next to nothing, and Bi's in Bi₂Se₃ by over half."], "caution": "Some of these results are doubtful; see the notes after them.", "structure": {"cell": {"a": 6.651, "c": 11.972}, "sites": [["Ta", "4c", 0, 0, 0], ["Ta", "16l", 0.1637, 0.6637, 0.1535], ["Ga", "8h", 0.3675, 0.8675, 0], ["Ge", "4a", 0, 0, 0.25]], "relaxed_in": "r²SCAN", "starting_structure": "a guess, made by putting other elements into another crystal's structure, and relaxing or resizing it with learned potentials"}, "values": {"sites": {"Ta1": {"Vzz_1e21_V_per_m2": 23.8, "asymmetry": 0.0, "isotope": "181Ta", "quadrupole_coupling_size_MHz": 1824, "highest_NQR_line_MHz": 391}, "Ta2": {"Vzz_1e21_V_per_m2": 10.7, "asymmetry": 0.98, "isotope": "181Ta", "quadrupole_coupling_size_MHz": 821, "highest_NQR_line_MHz": 158}, "Ga": {"Vzz_1e21_V_per_m2": 4.39, "asymmetry": 0.97, "Vzz_axis": "at right angles to c (towards a neighbouring Ga)", "isotope": "69Ga", "quadrupole_coupling_size_MHz": 18.1, "highest_NQR_line_MHz": 10.4}, "Ge": {"Vzz_1e21_V_per_m2": 3.93, "asymmetry": 0.0, "isotope": "73Ge", "quadrupole_coupling_size_MHz": 18.6, "highest_NQR_line_MHz": 3.1}}}, "ground_state": {"method": "r²SCAN", "program": "dft", "energy_above_hull_meV_per_atom": 0, "magnetic_order": "none"}, "notes_on_the_results": {"notes": ["By Löwdin's projections, Ga's p orbital along the axis of Vzz holds 0.79 electrons, and the two across it 0.92 each on average. These counts move charge from anions to cations, so they compare only between sites with like neighbours, and to about 0.03 electron. In our tests an imbalance of under 0.2 electron followed the gradient poorly.", "At Ta1, Ta2 and Ge, a coarser mesh of k-points may change the gradient by up to a quarter, or by 0.04 × 10²¹ V/m² where it is small.", "Where the asymmetry is near 1, Vzz's sign and axis say little."]}, "run_times": {"this_property": ["r²SCAN single point with electric field gradients, 2 runs (16 atoms): 10 s (432 k-points) and 18 s (800 k-points) on 16 vCPUs (AMD EPYC).", "r²SCAN single point (16 atoms, 432 k-points): 15 s on 16 vCPUs (AMD EPYC).", "Together these used 11 vCPU-minutes."]}}